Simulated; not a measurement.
{"formula": "ScB2", "space_group": "P6/mmm", "property": "Bader charges", "method": {"name": "r²SCAN, with Bader's analysis of the density", "program": "our DFT code", "known_error": "In our tests on over 100 crystals, our DFT code's and VASP's mean charges of an element differed by 0.01 e in the median, and by about 0.3 e at most, in perchlorates, where our DFT code's match a calculation with all the electrons."}, "notes": ["A Bader charge is not an oxidation state: in a salt it's usually smaller, and in an alloy it also counts how the atoms share the space.", "Our own script averages the atoms' charges, and gives any maximum of the density on a bond between two like atoms of a non-metal or metalloid to those atoms.", "Electrons between the atoms, as in an electride, count as an atom's unless the density has a maximum there."], "structure": {"cell": {"a": 3.142, "c": 3.526}, "sites": [["Sc", "1a", 0, 0, 0], ["B", "2d", "1/3", "2/3", 0.5]], "relaxed_in": "r²SCAN", "starting_structure": "a measured one from the Crystallography Open Database"}, "values": {"mean_charges_e": {"Sc": 1.6, "B": -0.8}, "mean_basin_volumes_Å3": {"Sc": 9.3, "B": 10.4}}, "ground_state": {"method": "r²SCAN", "program": "our DFT code", "energy_above_hull_meV_per_atom": 0, "magnetic_order": "none"}, "run_times": {"this_property": ["Our DFT code, r²SCAN single point with Bader charges (3 atoms, 8,379 k-points): 6 s on 4 vCPUs (Intel Xeon)."]}}